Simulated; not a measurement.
{"formula": "CaIr2O6", "space_group": "P-31m", "property": "surface energy and band edges", "of": {"face": "(0 0 0 1)", "terminations": ["3 O, with 2 Ir at 1.04 Å beneath it as cut", "Ca, with 3 O at 1.42 Å beneath it as cut"]}, "method": {"name": "r²SCAN on a slab", "program": "dft", "known_error": "We haven't tested such a face's values against measurement."}, "notes": ["The slab was started in the crystal's magnetic order, and no other was tried at the face.", "The surface stress is rough: in our test on one face of a metal, it went from 0.8 to 1.9 N/m with the mesh and the thickness.", "The moments are sizes, for each element's outermost atoms, however deep those lie. Each is within a sphere whose radius is about 0.4 of its atom's shortest bond, so a change in that bond at the face changes the value by that alone.", "The cut breaks 12.7 Ca–O (2.36 to 2.38 Å) bonds per nm², for the two new faces together.", "The slab's two sides differ, so its energy and stress are their means, and any pair of numbers is in the order of the terminations.", "The slab's atoms weren't shaken in DFT, so any distortion that orders the orbitals at the face may have been missed. In our tests with a U on six faces whose ions have a choice of orbitals, shaking lowered two surface energies, by 12 and 23%.", "The slab is bare and stoichiometric. A learned potential (PET-OMat) chose its cut and starting positions, from which r²SCAN relaxed it, with its middle held. A reconstruction may have been missed.", "The remaining notes are on the crystal's structure and ground state.", "The ground state's two gaps alone don't show whether spin–orbit coupling has inverted the bands.", "With spin–orbit coupling a gap in r²SCAN is usually too narrow, unless the bands are inverted, so it needn't be nearer the real one than the gap without.", "The magnetic orders were compared without spin–orbit coupling, which is strong on Ir, and can change which is lowest.", "r²SCAN can choose the wrong magnetic order, or give one to a crystal that really has none."], "caution": "Some of these results are doubtful; see the notes after them.", "structure": {"cell": {"a": 5.214, "c": 4.92}, "sites": [["Ca", "1a", 0, 0, 0], ["Ir", "2d", "1/3", "2/3", 0.5], ["O", "6k", 0.3651, 0, 0.2882]], "relaxed_in": "r²SCAN", "starting_structure": "a calculated one, made by putting other elements into a structure from the Materials Project or the Crystallography Open Database and relaxing it with the learned potential PET-OMat", "slab": {"atoms": 90, "thickness_A": 24.6, "surface_cell": {"a": 5.14, "b": 9.15, "gamma": 90.0}}}, "values": {"mean_surface_energy_J_per_m2": 0.92, "ionisation_energy_eV": null, "electron_affinity_eV": null, "mean_tensile_surface_stress_averaged_over_directions_N_per_m": -3.3, "outer_atoms_move_out_from_slab_middle_A": [{"O": -0.05}, {"Ca": -1.43}], "moment_within_spheres_of_topmost_atoms_μB": [{"Ir": 0.28}, {"Ir": 0.53}], "their_moment_within_spheres_in_the_crystal_μB": [{"Ir": 0.73}, {"Ir": 0.73}]}, "ground_state": {"method": "r²SCAN", "program": "dft", "energy_above_hull_meV_per_atom": 15, "magnetic_order": "antiferromagnetic", "kind_of_order_is_decided_in_this_method": false}, "notes_on_the_results": {"notes": ["Once relaxed, the slab seems to have an electric field inside, which tilts its levels from one face to the other. So its levels are unreliable, and aren't given as values.", "Relaxing moves Ca atoms by up to 1.4 Å, so the values are of a face that has rearranged, and may no longer end as it was cut.", "The slab has no gap. That may be because its faces have states of their own or charge passes between them, but also because its d or f electrons have filled other orbitals than in the crystal, so all its values are doubtful.", "The values leave out spin–orbit coupling, which takes the crystal's gap from 0.47 to 0.21 eV, and can move both band edges. If it inverts the bands, the real face may have states that cross the gap.", "Another cut of this face gives 0.88 J/m².", "The remaining notes are on the crystal's structure and ground state.", "Another structure of this formula, one built by analogy with a form of CaTa₂O₆, in space group Pnma, lies 11 meV per atom below the crystal.", "The magnetic order is undecided, since the states that were compared may fill their orbitals differently.", "In its magnetic order, a distortion strains the crystal by up to 1.4% and shifts atoms by up to 0.02 Å, which is averaged out in the structure that is given.", "Without a U, the gap in r²SCAN of a compound with moments on an open d shell can be several times too narrow.", "By the formula's charges, its Ir has four 5d electrons, and in an octahedron spin–orbit coupling usually leaves such an ion with no moment (J = 0). So the real crystal may well have no moments on Ir, and no order of them. In our tests K₂OsBr₆ and Ba₂YIrO₆ kept their moments even with the coupling, though both are really non-magnetic (Warzanowski et al., doi:10.1103/PhysRevB.108.125120, 2023; and Hammerath et al., arXiv:1707.06027, 2017)."]}, "run_times": {"this_property": ["The learned potential PET-OMat, first guess at the structure, which DFT may not use (18 atoms): 11 s on 4 vCPUs (AMD EPYC).", "The learned potential PET-OMat, screening and relaxations of candidate slabs, 4 runs: from 87 s (at most 96 atoms, 1 face) to 4.7 min (at most 200 atoms, 4 faces) on 16 vCPUs (AMD EPYC), summing to 13 min.", "r²SCAN single point, 15 runs (spin-polarised): from 13 s (18 atoms, 168 k-points) to 6.9 min (90 atoms, 24 k-points, cell with vacuum) on 16 vCPUs, summing to 31 min.", "r²SCAN single point (90 atoms, 66 k-points, spin-polarised, cell with vacuum): 4.7 min on 32 vCPUs (AMD EPYC).", "r²SCAN relaxation in a fixed cell, 8 runs (spin-polarised, cell with vacuum): from 97 s (54 atoms, 15 k-points, 8 steps) to 6.4 min (90 atoms, 28 k-points, 5 steps) on 16 vCPUs, summing to 28 min.", "HSE06 single point with band energies (18 atoms, 36 k-points, bands at 7 k-points, spin-polarised): 50 s on 16 vCPUs (AMD EPYC).", "r²SCAN single point with band energies (18 atoms, 36 k-points, bands at 1 k-point, spin-polarised): 16 s on 4 vCPUs (Intel Xeon).", "r²SCAN single point with band energies, 3 runs (spin-polarised): from 9 s (18 atoms, 90 k-points, bands at 1 k-point) to 4.3 min (90 atoms, 24 k-points, bands at 18 k-points, cell with vacuum) on 16 vCPUs (AMD EPYC), summing to 7.8 min.", "HSE06 single point, unfinished, 2 runs (54 atoms, spin-polarised, cell with vacuum): 5.0 h (8 k-points) and 6.7 h (12 k-points) on 16 vCPUs (AMD EPYC).", "HSE06 single point (36 atoms, 12 k-points, spin-polarised, cell with vacuum): 35 min on 16 vCPUs (AMD EPYC).", "Together these used 220 vCPU-hours.", "These runs were for 4 cuts of its faces together."]}}